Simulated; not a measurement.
{"material": "amorphous SiO₂/largely crystalline HfO₂ with an oxide layer of 75% Ti and 25% Eu", "family": "dipole layers between amorphous silica and largely crystalline hafnia", "design": {"dopant": "Eu", "codopant": "Ti", "share": 75}, "added_cations_1e14_per_cm2": {"Eu": 1.81, "Ti": 5.44}, "method": "Learned potentials made this structure. NEP89 quenched the two films, and PET-MAD relaxed them, and then, with every mass set to 25 u, melted the middle of the stack at 5000 K, held it at 3200 K for 4.5 ps, cooled it to 1400 K in 9 ps and then to 100 K, and relaxed it. r²SCAN in VASP at 420 eV (PAW, Γ point, dipole correction) then relaxed it for up to 12 steps, towards 0.12 eV/Å. Atoms tagged 0 stayed where the potentials put them, and those tagged 2 moved as one body. A threshold shift is the vacuum step of a blank, which is the same stack with a layer of HfO₂, less this stack's. The learned potential is poor for open 4f shells, so it melted Y in place of Eu, and only the DFT relaxation tells the two apart. There Eu is trivalent, with its 4f electrons held in the core, so their levels are left out of the gap. Our DFT code has no PAW file of Eu, Gd or Yb with 4f in the core, so VASP calculated these cells. The undoped ones are our DFT code's.", "check_against_measurements": "This method missed its check: for six elements, differences between mean shifts were 0.32 V off, where 0.25 was allowed and predicting no change gives 0.44. That supports a large change's direction, and not its size. The other quantities are unchecked. No measured shift was compared for Eu. Measured with Ti alone, in other stacks: about +0.25 V for 1 nm of its oxide (Maeng et al., Applied Physics Letters 96, 082905, 2010).", "limits": "There is no silicon channel, gate metal or fixed charge, and the layer was put at the interface by hand. The potentials have no explicit long-range electrostatics. PET-MAD's energies favour large dipoles more than r²SCAN's do, so it probably exaggerates differences between layers. The slab's free faces can set its gap. The melt's height is fixed by an assumed volume for each oxide, which the added thickness mostly repeats.", "note": "This is one small glass. Its step scatters from glass to glass by 0.6 to 1.2 V, depending on the layer, so only the mean of many is a prediction. A state's shares are of its weight inside VASP's PAW spheres, and another division would give other shares.", "zero_of_the_shifts": "The blank only adds HfO₂ to HfO₂, which should shift nothing, yet its vacuum step lies 0.26 ± 0.05 V from that of the stack with no layer, for an unknown cause. So the zero of these shifts is unsure by about that much, and those from the blank were mostly more negative than the measured ones. This layer's mean shift is negative from the blank and positive from the stack with no layer, so the calculation doesn't show which way it moves a threshold.", "threshold_shift_of_all_cells_V": {"mean": -0.197, "standard_error": 0.057, "cells": 125, "mean_from_the_stack_with_no_layer": 0.061}, "r2SCAN": {"vacuum_step_hafnia_less_silica_eV": -1.301, "slab_gap_eV": 3.392, "highest_filled_state_shares": {"O": 0.91, "Si": 0.0, "Hf": 0.08, "Ti": 0.0, "Eu": 0.01}, "lowest_empty_state_shares": {"O": 0.08, "Si": 0.0, "Hf": 0.02, "Ti": 0.89, "Eu": 0.01}, "threshold_shift_V": 0.247, "largest_force_left_eV_per_angstrom": 0.145, "dopants": {"Eu": {"effective_coordination_number": 5.63, "oxygen_bond_angstrom": 2.336, "share_of_its_oxygens_on_Si": 0.1, "share_of_its_oxygens_on_Hf": 0.7}, "Ti": {"effective_coordination_number": 4.2, "oxygen_bond_angstrom": 1.861, "share_of_its_oxygens_on_Si": 0.17, "share_of_its_oxygens_on_Hf": 0.7}}, "Si_O_Si_bridges": 45, "oxygens_on_one_Si": 6, "O_O_bonds": 0}, "structure_from_the_learned_potentials": {"cell_angstrom": [10.5, 10.5, 29.0], "elements": "O Si O O O Si Si Si Si O O Si O O Si O O Si O O O Si O O O O O Si Si Si O O O O O Si O Si O Si O O O Si Si O O O Si Si O O Si O Si O O O O O O Si O O Si O O O O O O Si Hf O O Hf O Hf O Hf O O Hf O Hf O O O O O Hf Hf Hf O O Hf O O O Hf O Hf O Hf O O O O Hf Hf Hf Hf O Hf O O O Hf O O O O O Hf O Hf O O O O Hf O O O O Hf O O O O O Hf O O O Ti O O O O O O Ti Ti O Ti Eu O O O Ti Eu Ti O O O O", "tags": "00010110100001111010110111100011010001011100000110011110100001100101011122221121112222111111222122112222111122111222211221212211111221112122221111111111111111111111111", "positions_angstrom": [[9.705, 2.914, 5.218], [5.353, 4.503, 6.629], [2.316, 9.972, 5.743], [6.297, 3.614, 10.458], [0.91, 6.389, 7.559], [9.258, 6.067, 11.807], [5.761, 9.733, 11.297], [0.956, 6.766, 5.96], [1.552, 7.106, 11.584], [6.154, 0.969, 7.825], [7.594, 1.298, 5.656], [10.492, 2.656, 8.369], [0.578, 3.699, 7.273], [8.044, 8.611, 10.07], [5.004, 2.741, 10.891], [1.518, 7.253, 9.964], [1.98, 10.126, 10.222], [9.18, 1.547, 5.995], [5.432, 9.796, 9.711], [6.654, 5.392, 6.25], [5.349, 1.884, 12.186], [2.641, 9.894, 11.699], [1.204, 1.643, 8.747], [2.293, 8.385, 12.193], [7.967, 6.567, 12.616], [6.083, 8.387, 12.151], [9.85, 1.939, 12.25], [7.882, 5.614, 7.255], [3.874, 9.891, 6.28], [2.011, 6.292, 8.745], [0.078, 6.916, 12.224], [6.447, 6.297, 9.903], [5.508, 2.968, 6.112], [2.41, 5.775, 11.935], [10.183, 0.298, 5.645], [0.75, 9.684, 6.208], [4.953, 0.424, 5.577], [7.844, 7.12, 9.536], [9.308, 1.839, 7.593], [2.448, 4.442, 11.008], [9.799, 0.06, 9.879], [3.889, 3.831, 11.235], [0.666, 5.363, 5.136], [6.073, 1.426, 6.259], [3.725, 6.947, 6.442], [9.153, 5.271, 6.411], [5.13, 4.514, 8.25], [2.206, 4.838, 9.442], [10.233, 3.24, 11.368], [10.303, 4.247, 5.952], [4.221, 5.457, 5.985], [9.898, 3.208, 9.776], [0.812, 0.098, 9.19], [7.214, 0.081, 11.35], [6.332, 4.754, 9.337], [3.804, 10.355, 7.844], [1.34, 3.396, 11.499], [2.442, 7.147, 5.506], [4.506, 8.368, 6.205], [0.769, 9.697, 7.842], [0.193, 8.203, 5.743], [6.594, 7.236, 13.191], [9.512, 9.652, 12.23], [7.91, 7.113, 7.906], [4.909, 0.551, 8.794], [4.24, 10.112, 11.866], [7.689, 4.542, 8.476], [4.447, 1.796, 9.693], [3.37, 6.848, 8.038], [1.827, 0.37, 12.709], [9.052, 6.277, 10.212], [8.646, 9.898, 10.864], [0.886, 6.609, 23.425], [0.877, 2.607, 21.857], [0.885, 5.132, 22.041], [4.384, 1.355, 23.437], [7.04, 8.295, 17.659], [2.19, 2.627, 17.25], [2.635, 5.459, 23.857], [5.601, 4.216, 17.969], [4.348, 5.762, 18.213], [2.12, 8.512, 16.636], [6.133, 4.019, 22.331], [6.135, 0.207, 23.864], [0.882, 1.352, 23.437], [7.881, 10.386, 22.043], [9.12, 7.208, 19.05], [2.264, 0.895, 16.229], [2.749, 4.875, 20.292], [9.582, 4.521, 20.246], [4.514, 5.031, 14.74], [4.459, 10.04, 19.469], [7.884, 6.608, 23.428], [4.38, 7.856, 21.85], [0.884, 10.387, 22.036], [7.85, 2.664, 16.046], [2.632, 2.649, 23.811], [7.879, 2.609, 21.851], [7.938, 0.588, 15.951], [0.867, 0.231, 19.774], [6.136, 7.898, 23.805], [7.883, 1.357, 23.435], [4.384, 10.383, 22.048], [2.634, 4.017, 22.336], [6.162, 9.258, 20.245], [4.043, 3.119, 17.426], [4.006, 8.089, 18.926], [5.974, 4.81, 16.036], [6.133, 9.27, 22.333], [9.633, 9.273, 22.321], [0.341, 7.966, 17.512], [0.936, 5.277, 19.668], [0.882, 4.169, 18.046], [4.384, 6.603, 23.432], [2.627, 7.901, 23.802], [9.626, 2.653, 23.813], [7.879, 7.858, 21.842], [4.236, 6.478, 20.082], [5.43, 1.264, 19.796], [9.635, 5.464, 23.855], [4.383, 5.132, 22.042], [0.355, 10.058, 17.969], [9.634, 7.904, 23.792], [7.932, 5.72, 19.839], [4.38, 2.605, 21.852], [2.632, 9.269, 22.327], [7.491, 5.252, 18.011], [1.671, 1.801, 18.992], [1.502, 6.932, 18.812], [2.57, 9.836, 20.217], [7.933, 8.981, 19.317], [9.635, 0.209, 23.853], [6.134, 5.457, 23.856], [9.729, 9.548, 20.293], [5.437, 6.124, 13.385], [7.163, 1.936, 19.715], [2.629, 0.207, 23.856], [6.439, 3.912, 20.037], [7.883, 5.136, 22.04], [0.886, 7.858, 21.839], [6.13, 2.65, 23.806], [9.632, 4.02, 22.336], [10.282, 6.244, 16.555], [4.622, 0.127, 14.825], [4.566, 8.222, 16.11], [4.972, 1.799, 13.963], [3.18, 5.941, 15.827], [6.509, 2.343, 14.605], [8.099, 0.403, 18.824], [9.49, 4.494, 12.061], [3.919, 3.213, 14.249], [6.148, 6.474, 20.261], [3.368, 10.029, 16.13], [3.514, 7.226, 17.094], [7.019, 7.812, 14.665], [9.674, 0.219, 16.459], [6.419, 9.486, 15.993], [6.929, 2.608, 17.789], [9.756, 2.248, 16.74], [4.487, 10.407, 17.516], [10.449, 4.303, 16.373], [8.039, 6.561, 16.347], [0.031, 0.444, 13.037], [10.397, 0.293, 14.806], [8.742, 4.405, 15.548], [1.33, 3.633, 15.593], [9.301, 8.818, 16.455]]}, "structure_after_r2SCAN": {"cell_angstrom": [10.5, 10.5, 29.0], "elements": "O Si O O O Si Si Si Si O O Si O O Si O O Si O O O Si O O O O O Si Si Si O O O O O Si O Si O Si O O O Si Si O O O Si Si O O Si O Si O O O O O O Si O O Si O O O O O O Si Hf O O Hf O Hf O Hf O O Hf O Hf O O O O O Hf Hf Hf O O Hf O O O Hf O Hf O Hf O O O O Hf Hf Hf Hf O Hf O O O Hf O O O O O Hf O Hf O O O O Hf O O O O Hf O O O O O Hf O O O Ti O O O O O O Ti Ti O Ti Eu O O O Ti Eu Ti O O O O", "tags": "00010110100001111010110111100011010001011100000110011110100001100101011122221121112222111111222122112222111122111222211221212211111221112122221111111111111111111111111", "positions_angstrom": [[9.705, 2.914, 5.218], [5.353, 4.503, 6.629], [2.316, 9.972, 5.743], [6.281, 3.671, 10.488], [0.91, 6.389, 7.559], [9.248, 6.18, 11.864], [5.752, 9.825, 11.282], [0.956, 6.766, 5.96], [1.598, 7.154, 11.579], [6.154, 0.969, 7.825], [7.594, 1.298, 5.656], [10.492, 2.656, 8.369], [0.578, 3.699, 7.273], [8.01, 8.678, 10.047], [5.018, 2.763, 10.931], [1.527, 7.271, 9.958], [2.005, 10.14, 10.207], [9.18, 1.547, 5.995], [5.413, 9.78, 9.698], [6.654, 5.392, 6.25], [5.406, 2.0, 12.284], [2.638, 9.96, 11.703], [1.204, 1.643, 8.747], [2.324, 8.442, 12.192], [8.043, 6.779, 12.747], [6.121, 8.52, 12.166], [9.745, 2.006, 12.09], [7.882, 5.614, 7.255], [3.874, 9.891, 6.28], [2.011, 6.292, 8.745], [0.134, 6.936, 12.235], [6.437, 6.327, 9.889], [5.508, 2.968, 6.112], [2.494, 5.843, 11.925], [10.183, 0.298, 5.645], [0.75, 9.684, 6.208], [4.953, 0.424, 5.577], [7.822, 7.176, 9.534], [9.308, 1.839, 7.593], [2.439, 4.485, 11.036], [9.822, 0.07, 9.884], [3.836, 3.782, 11.241], [0.666, 5.363, 5.136], [6.073, 1.426, 6.259], [3.725, 6.947, 6.442], [9.153, 5.271, 6.411], [5.13, 4.514, 8.25], [2.202, 4.85, 9.458], [10.165, 3.364, 11.336], [10.303, 4.247, 5.952], [4.221, 5.457, 5.985], [9.91, 3.306, 9.732], [0.827, 0.098, 9.188], [7.192, 0.196, 11.275], [6.329, 4.778, 9.337], [3.804, 10.355, 7.844], [1.26, 3.536, 11.556], [2.442, 7.147, 5.506], [4.506, 8.368, 6.205], [0.769, 9.697, 7.842], [0.193, 8.203, 5.743], [6.71, 7.532, 13.317], [9.427, 9.719, 12.252], [7.91, 7.113, 7.906], [4.909, 0.551, 8.794], [4.237, 10.215, 11.852], [7.689, 4.542, 8.476], [4.504, 1.776, 9.748], [3.37, 6.848, 8.038], [1.782, 0.439, 12.675], [9.02, 6.374, 10.27], [8.622, 9.96, 10.845], [0.889, 7.411, 23.568], [0.88, 3.409, 22.0], [0.888, 5.934, 22.184], [4.387, 2.157, 23.581], [7.126, 9.319, 17.695], [2.081, 3.188, 17.312], [2.638, 6.261, 24.0], [5.553, 4.733, 18.121], [4.479, 6.414, 18.417], [2.181, 9.045, 16.836], [6.136, 4.821, 22.474], [6.139, 1.009, 24.007], [0.885, 2.154, 23.58], [7.885, 11.188, 22.186], [8.99, 7.938, 19.017], [1.982, 1.389, 16.341], [2.787, 5.524, 20.444], [9.557, 5.285, 20.37], [4.537, 5.393, 14.948], [4.45, 10.78, 19.613], [7.887, 7.41, 23.571], [4.383, 8.658, 21.993], [0.887, 11.189, 22.179], [7.887, 3.259, 16.228], [2.635, 3.451, 23.955], [7.882, 3.411, 21.995], [8.15, 1.187, 16.432], [0.826, 0.881, 19.926], [6.139, 8.7, 23.948], [7.886, 2.159, 23.579], [4.388, 11.186, 22.192], [2.637, 4.819, 22.479], [6.176, 10.052, 20.378], [3.906, 3.769, 17.558], [4.022, 8.783, 19.088], [5.992, 4.888, 16.145], [6.136, 10.072, 22.476], [9.636, 10.075, 22.465], [0.384, 8.566, 17.71], [0.968, 5.799, 19.787], [0.895, 4.775, 18.116], [4.387, 7.405, 23.576], [2.63, 8.703, 23.946], [9.629, 3.455, 23.957], [7.882, 8.66, 21.986], [4.277, 7.186, 20.248], [5.424, 2.027, 19.832], [9.638, 6.266, 23.998], [4.386, 5.934, 22.185], [0.357, 10.605, 18.151], [9.637, 8.706, 23.936], [7.856, 6.429, 19.925], [4.383, 3.407, 21.995], [2.635, 10.072, 22.471], [7.258, 6.058, 18.12], [1.536, 2.444, 19.077], [1.431, 7.519, 19.07], [2.576, 10.583, 20.366], [7.939, 9.791, 19.441], [9.638, 1.011, 23.996], [6.137, 6.259, 23.999], [9.752, 10.153, 20.453], [5.588, 6.424, 13.674], [7.182, 2.685, 19.965], [2.632, 1.009, 23.999], [6.427, 4.681, 20.203], [7.886, 5.938, 22.183], [0.889, 8.66, 21.982], [6.134, 3.452, 23.95], [9.635, 4.823, 22.48], [10.376, 6.86, 16.708], [4.419, 0.616, 14.888], [4.687, 8.94, 16.329], [4.994, 2.175, 14.055], [3.396, 6.549, 16.004], [6.567, 2.37, 14.902], [8.263, 1.241, 19.254], [9.383, 4.58, 12.064], [3.993, 3.628, 14.276], [6.178, 7.289, 20.464], [3.262, 10.613, 16.314], [3.676, 7.854, 17.263], [7.108, 8.359, 14.678], [9.917, 0.816, 16.488], [6.507, 10.263, 15.83], [7.117, 3.351, 18.036], [9.891, 2.933, 16.736], [4.26, 11.195, 17.692], [10.499, 4.951, 16.415], [8.152, 7.339, 16.539], [-0.033, 0.585, 12.953], [10.259, 0.83, 14.69], [8.726, 5.042, 15.728], [1.45, 4.317, 15.655], [9.528, 9.404, 16.426]]}, "run_times": ["melt and quench of 2 cells with the learned potential PET-MAD, 64 runs (167 atoms): 2,162 to 5,588 s each on 4 vCPUs (AMD EPYC, Intel Xeon).", "r²SCAN relaxation in VASP, 128 runs (167 atoms): 905 to 18,581 s each on 16 vCPUs (AMD EPYC, Intel Xeon).", "HSE06 single point in VASP, 4 runs (167 atoms): 1,545 to 2,309 s each on 16 vCPUs (AMD EPYC)."]}